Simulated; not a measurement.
{"formula": "Na3UNp2N6", "space_group": "C2/m", "property": "band gap", "method": {"name": "HSE06, without phonons or spin–orbit coupling", "program": "dft", "known_error": "We have no test on such magnets, and in our tests on four magnetic dioxides of actinides HSE06 missed the measured gap by 0.3 eV on average."}, "notes": ["The least direct gap is taken within one spin.", "HSE06 with spin–orbit coupling isn't set up here for magnets.", "Coordinates of k are in the reciprocal axes of the conventional cell.", "The remaining notes are on the crystal's structure and ground state.", "A partly filled 5f shell has several states in r²SCAN, and a calculation can end in one that is up to 0.1 eV per atom above the lowest, with another gap and another ranking of the magnetic orders. In our tests, r²SCAN's volumes for metals with moments on uranium, plutonium or americium ran from 6% too small to 15% too large. In our tests against measurement, r²SCAN bound U₂N₃ too strongly, by 0.12 to 0.15 eV per atom, though it had UN's formation energy right.", "The ground state's moments on neptunium are the spins alone, without the orbital moments that spin–orbit coupling brings. The real moments on neptunium, and their order, may be quite different, and in many such metals they vanish.", "r²SCAN puts the filled 5f levels of neptunium too high and the empty ones too low, so the real gap may be much wider than r²SCAN's.", "r²SCAN can choose the wrong magnetic order, or give one to a crystal that really has none."], "caution": "Some of these results are doubtful; see the notes after them.", "values": {"band_gap_eV": 0.48, "gap_type": "indirect", "valence_top_at": "zone-boundary point k = (0, 1, 0.5)", "conduction_bottom_at": "Γ", "least_direct_gap_eV": 0.74, "least_direct_gap_at": "zone-boundary point k = (0, 0, 0.5)", "band_gap_with_spin_orbit_eV": null}, "structure": {"cell": {"a": 6.124, "b": 10.427, "c": 5.998, "beta": 110.93}, "sites": [["Na", "2a", 0, 0, 0], ["Na", "4g", 0, 0.3347, 0], ["U", "2d", 0, 0.5, 0.5], ["Np", "4h", 0, 0.167, 0.5], ["N", "4i", 0.2351, 0, 0.6812], ["N", "8j", 0.2201, 0.3385, 0.6847]], "relaxed_in": "r²SCAN", "starting_structure": "a calculated one from the Alexandria database"}, "ground_state": {"method": "r²SCAN", "program": "dft", "energy_above_hull_meV_per_atom": 22, "band_gap_eV": 0.08, "band_gap_with_spin_orbit_eV": 0.0, "magnetic_order": "ferromagnetic", "kind_of_order_is_decided_in_this_method": false}, "notes_on_the_results": {"notes": ["Both edges belong to the majority spin.", "HSE06's state is the lower of two that were found with the d or f orbitals filled differently, by 3 meV per atom.", "Spin–orbit coupling, which is left out, splits the 5f bands of uranium and neptunium, and may change this gap markedly.", "The remaining notes are on the crystal's structure and ground state.", "The magnetic order is undecided, since the lowest states are too close to rank with confidence."]}, "run_times": {"this_property": ["HSE06 single point with band energies, 3 runs (12 atoms, 36 k-points, spin-polarised): from 2.3 min to 4.3 min (both of those: bands at 6 k-points) on 16 vCPUs (Intel Xeon), summing to 9.3 min.", "PBEsol+U single point, 2 runs (12 atoms, 20 k-points, spin-polarised): 10 to 17 s each on 4 vCPUs (AMD EPYC).", "PBEsol+U search for the lowest filling of the orbitals (12 atoms, 20 k-points, spin-polarised, light settings): 60 s on 4 vCPUs (AMD EPYC).", "Together these used 2.6 vCPU-hours."]}}